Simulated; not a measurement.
{"film": "amorphous In–Ga–Zn oxide (In:Ga:Zn = 1:3:6)", "defect": "one H in an oxygen vacancy", "method": "Plane-wave PAW DFT in VASP 6.6.1, with the potentials In_d, Ga_d_GW, Zn, O and H, at 450 eV, in a periodic amorphous cell of about 72 metal atoms, made self-consistent at the one k-point (¼, ¼, ¼). Each run begins with a rough one in PBEsol, which in a charged cell gives a BRMIX warning, as it starts from neutral atoms. Every run is a single point at a structure that r²SCAN relaxed in our DFT code, in a cell that a learned potential had quenched. A defect's structure is a minimum from a search about one site. It needn't be the lowest there, nor its charge the stable one. The cell has one defect for about 100 O, and a uniform background cancels any charge. Its O are matched to the perfect film's by the least movement, which also names any vacant site, and a distance from the defect is from the nearest of that site and its H. r²SCAN and LAK are meta-GGAs, and HSE06 is a screened hybrid. A shift is a core electron's binding energy, as XPS sees it, less its element's mean in the perfect cell. An initial-state shift has no hole, and is that of the depth of r²SCAN's 1s level, for the metals too. A shift with the hole comes from the cost in total energy of taking an electron from one atom's O 1s, In 3d, Ga 2p or Zn 2p shell and out of the cell, while the valence electrons relax, without spin, and the atoms and the other core electrons are held. That cost less the 1s level's depth is set against its mean over eight O, or two atoms of that metal, drawn at random from the perfect cell, and the difference is added to the initial-state shift. A defect's cell is aligned with the perfect one on the levels of the half of the atoms that lie furthest from the defect. The atoms described are any hydroxyl's O, the nearest metal to any H on metal and, where electrons are trapped, the nearby metal or pair of metals whose spheres gain most s electrons in r²SCAN. Beside an H, those must also match the metals that hold the electrons in our DFT code. If that leaves no O or no metal, the most changed one is added, which is that within 4 Å whose 1s level the defect moves most, up or down. In, Ga and Zn count as bonded to O within 2.65, 2.35 and 2.5 Å, and to H within 2.45, 2.2 and 2.25, and H to O within 1.3.", "film's_making": "The film is modelled by 8 cubic, periodic and stoichiometric cells of 154 atoms, with no surface and no hydrogen of their own. A learned potential cooled each from a melt, at 10 K/ps from 1,900 to 700 K, at no pressure. r²SCAN relaxed the cells to zero pressure, though a cube keeps a shear stress of about 1 GPa, and aged them: it put a vacancy (neutral, and +2) or a proton at each O, or a hydride beside each metal atom, relaxed, undid that and relaxed again, and kept any form that was over 0.04 eV lower with no O–O or metal–metal bond. A wider search can still find lower ones. A sputtered or ALD film isn't made so, and its structure may differ.", "known_errors": "An initial-state shift can have the wrong sign beside a defect: in our first 450 or so defects, r²SCAN's hole added 0.4 to 1.0 eV at a hydroxyl, and took 0.3 to 1.0 eV from a metal with trapped electrons, 0.2 ± 0.1 from a hydride's metal and 0.1 ± 0.2 from an O beside a vacancy. Beside a charged defect that was alone, with no free carriers, the shifts would be roughly 0.2 eV higher for each positive charge and lower for each negative one, which can be 100% of them, and that isn't added. The few drawn atoms leave the zero of the shifts with a hole unsure by about 0.04 eV, or 8% of a shift of 0.5 eV. In five defects' cells, a cutoff of 600 eV or four k-points moved r²SCAN's shifts by at most 0.01 eV, or 2% of their mean size. Between gases, such shifts were within about 5% of those of PySCF with all electrons, though each metal had only two or three gases. No larger cell was tried, and no second code has repeated a film.", "lab_check": "Against hydroxyls' measured O 1s shifts in eight crystalline hydroxides and oxyhydroxides, r²SCAN's were 14% (0.16 eV) off on average, mostly too small, which passes our bar of 25%. LAK's and HSE06's were 12% off. In amorphous InGaZnO₄, ZnGa₂O₄ and ZnAl₂O₄, seven separations of O 1s from a metal's line, less the same in that metal's own oxide, were 92% (0.23 eV) off in r²SCAN, which misses that bar, though the sources themselves scatter by 0.1 to 0.3 eV. The shifts of metal–metal bonds in GaSe and InSe had the right sign and were 33% too small, but are too few for a test. No shift at a vacancy or a hydride was checked.", "series": "XPS shifts: single H atoms in oxygen vacancies in amorphous In–Ga–Zn oxide (In:Ga:Zn = 1:3:6)", "cell": {"name": "cell 8, site 103", "atoms_with_no_defect": "In7 Ga21 Zn42 O84", "side_Å": 12.48, "film's_density_g/cm³": 5.44}, "charge": "−1", "hydrogen_is": "H on metal", "metals_about_the_vacant_site_in_the_perfect_film": "Ga2Zn", "atoms_within_4_Å_of_the_defect_or_described_below,_by_their_numbers_in_this_cell,_xyz_in_Å": "the vacant site: 0.62 -0.47 0.06; H 153: 0.00 0.00 0.00; Ga 19: -0.12 -0.37 -1.49; O 115: 1.80 -1.49 0.65; Zn 40: 1.78 0.41 1.23; Ga 16: 0.42 -2.59 1.31; Zn 53: -1.36 1.65 1.34; O 151: 0.48 1.53 1.99; O 133: -1.74 0.63 -1.89; O 77: 1.39 0.18 -2.47; O 102: -0.54 -1.45 2.49; O 82: -0.59 -1.97 -2.27; O 86: 2.54 1.91 -0.12; O 120: -0.98 -3.12 0.23; O 113: -0.79 3.00 0.04; O 100: -2.83 0.52 1.18; Ga 26: 2.73 1.22 -1.83; Ga 10: 3.34 -1.72 1.68; Zn 55: -1.26 2.65 -1.78; Zn 33: -3.30 0.73 -0.69; O 129: 3.22 -0.06 2.47; Zn 41: 1.10 3.40 0.17; Ga 24: -1.90 -3.21 -1.35; Zn 67: 1.56 -4.07 2.78", "about_this_form": ["In r²SCAN this form's highest filled level lies over the conduction edge or within 0.3 eV of it, so in a larger cell the band may take its electrons.", "Its H is bonded as at charge +1, and metals nearby trap the two further electrons. Except in Ga-rich films with no In, such forms nearly always lie over their site's form at +1 in HSE06, even with the Fermi level at the conduction edge."], "atoms": [{"line": "O 1s of atom 129", "is": "the most changed O within 4 Å", "neighbours_(and_how_many_O_each_metal_has)": "Ga at 1.84 Å (4 O), Zn at 1.91 Å (4 O), Zn at 1.96 Å (4 O)", "from_the_defect_Å": 3.57, "in_the_perfect_film": "Ga at 1.83 Å (4 O), Zn at 1.90 Å (4 O), Zn at 1.97 Å (4 O)", "moved_from_there_Å": 0.19, "initial-state_shift_in_r²SCAN_eV": -0.74, "of_which_the_change_from_the_perfect_film_eV": -0.56, "shift_with_the_hole_eV": {"r²SCAN": -0.69, "LAK": -0.68, "HSE06": -0.73}}, {"line": "Ga 2p of atom 19", "is": "the nearest metal to an H on metal", "neighbours": "O at 1.84, 1.88 and 1.95 Å; H at 1.54 Å; nearest metal Zn at 2.86 Å", "from_the_defect_Å": 1.54, "in_the_perfect_film": "O at 1.82, 1.84, 1.84 and 1.89 Å; nearest metal Zn at 2.81 Å", "moved_from_there_Å": 0.19, "initial-state_shift_in_r²SCAN_eV": 0.11, "of_which_the_change_from_the_perfect_film_eV": 0.04, "shift_with_the_hole_eV": {"r²SCAN": -0.02, "LAK": -0.06, "HSE06": -0.06}}, {"line": "Ga 2p of atom 16", "is": "a metal with a share of the trapped electrons", "neighbours": "O at 1.85, 1.88 and 1.90 Å; nearest metal Zn at 2.38 Å", "from_the_defect_Å": 2.46, "in_the_perfect_film": "O at 1.81, 1.82, 1.83 and 1.83 Å; nearest metal Ga at 3.08 Å", "moved_from_there_Å": 0.75, "s_electrons_gained_in_r²SCAN": 0.09, "initial-state_shift_in_r²SCAN_eV": -0.53, "of_which_the_change_from_the_perfect_film_eV": -0.06, "shift_with_the_hole_eV": {"r²SCAN": -1.01, "LAK": -1.08, "HSE06": -1.11}}, {"line": "Zn 2p of atom 67", "is": "a metal with a share of the trapped electrons", "neighbours": "O at 1.90, 1.99 and 2.07 Å; nearest metal Ga at 2.38 Å", "from_the_defect_Å": 4.61, "in_the_perfect_film": "O at 1.87, 1.94, 1.95 and 1.99 Å; nearest metal Ga at 2.80 Å", "moved_from_there_Å": 0.22, "s_electrons_gained_in_r²SCAN": 0.09, "initial-state_shift_in_r²SCAN_eV": 0.14, "of_which_the_change_from_the_perfect_film_eV": 0.42, "shift_with_the_hole_eV": {"r²SCAN": -0.63, "LAK": -0.69, "HSE06": -0.71}}], "other_atoms_within_4_Å": {"columns": "the atom (and its neighbours), its distance from the defect in Å, its initial-state shift in r²SCAN, and the change in that from the perfect film, in eV", "rows": ["O 115 (Ga2Zn) 1.67 -0.45 -0.27", "Zn 40 (4 O and 1 H, was 4 O) 1.87 -0.18 -0.04", "Zn 53 (4 O) 2.52 -0.19 0.03", "O 151 (GaZn2) 2.56 -0.32 0.16", "O 133 (GaZn3) 2.65 0.14 -0.25", "O 77 (Ga2Zn) 2.72 0.30 -0.08", "O 102 (InGaZn) 2.86 -0.46 -0.26", "O 82 (InGa2Zn) 3.03 -0.24 -0.06", "O 86 (Ga2Zn2) 3.07 1.04 -0.11", "O 120 (Ga2Zn) 3.09 -0.39 -0.32", "O 113 (Zn4) 3.10 0.12 -0.05", "O 100 (Zn3) 3.11 -0.68 -0.03", "Ga 26 (4 O) 3.30 0.49 -0.06", "Ga 10 (4 O) 3.41 -0.70 -0.17", "Zn 55 (4 O) 3.43 0.12 -0.04", "Zn 33 (4 O) 3.45 -0.34 -0.05", "Zn 41 (4 O) 3.58 -0.10 -0.04", "Ga 24 (5 O) 3.97 -0.13 -0.04"]}, "initial-state_shifts_in_r²SCAN_of_the_cell's_83_O": {"mean_change_from_the_perfect_film_of_the_11_within_4_Å_eV": -0.17, "greatest_eV": {"here": 1.04, "at_the_same_sites_in_the_perfect_film": 1.15}, "number_over_+0.8_eV": {"here": 1, "at_the_same_sites_in_the_perfect_film": 1}}, "rough_addition_to_the_shifts_beside_the_defect_if_it_were_alone,_with_no_background_or_free_carriers,_as_a_point_charge_in_the_film's_calculated_static_permittivity_eV": -0.24, "mean_seconds_for_one_hole_on_16_vCPUs,_with_the_last_two_starting_from_r²SCAN's_orbitals": {"the start in PBEsol": 300, "r²SCAN": 434, "LAK": 540, "HSE06": 2775}, "run_times": ["r²SCAN ground state, with core levels and field gradients, in VASP, 2 runs (154 atoms): 494 to 692 s each on 16 vCPUs (AMD EPYC, Intel Xeon).", "single points with a core hole in r²SCAN, then LAK, then HSE06, in VASP, 4 runs (154 atoms): 2,275 to 7,118 s each on 16 vCPUs (AMD EPYC, Intel Xeon).", "LAK ground state, with core levels and field gradients, in VASP (154 atoms): 709 s on 16 vCPUs (Intel Xeon).", "HSE06 ground state, with core levels and field gradients, in VASP (154 atoms): 2,593 s on 16 vCPUs (Intel Xeon)."]}